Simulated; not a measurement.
{"formula": "Ba5Bi5O13", "space_group": "C2", "property": "effective masses", "method": {"name": "r²SCAN without spin–orbit coupling or phonons, as the bare bands' conductivity masses, averaged over each edge's carriers at 300 K", "program": "The DFT code and BoltzTraP2 26.3.1", "known_error": "In our tests against HSE06 with spin–orbit coupling, r²SCAN's mean masses were 8% off for the electrons of 12 semiconductors and 13% off for the holes of nine, which were mostly too light."}, "notes": ["A carrier's mass is the harmonic mean over directions.", "The distance to the next band is the least at one k-point, among the states within 0.1 eV of the edge.", "Spin–orbit coupling on its heavy atoms can change the masses markedly.", "Coordinates of k are in the reciprocal axes of the conventional cell."], "caution": "The crystal's structure or ground state is in some doubt; see the notes after the results.", "values": {"electron_mass_mₑ": 0.87, "electron_masses_by_direction_mₑ": {"at 8° from [101]": 0.43, "along b": 1.1, "at 22° from a": 4.2}, "electron_density_of_states_mass_mₑ": 1.2, "effective_density_of_conduction_states_at_300_K_per_cm3": 3.3e+19, "conduction_bottom_at": "zone-boundary point k = (0, 0, 0.5)", "distance_to_the_next_conduction_band_eV": 0.21, "hole_mass_mₑ": 0.53, "hole_masses_by_direction_mₑ": {"at 7° from c": 0.31, "along b": 0.74, "at 7° from the normal to the bc plane": 0.94}, "hole_density_of_states_mass_mₑ": 0.57, "effective_density_of_valence_states_at_300_K_per_cm3": 1.1e+19, "valence_top_at": "zone-boundary point k = (0, 0, 0.5)", "distance_to_the_next_valence_band_eV": 0.17}, "structure": {"cell": {"a": 11.173, "b": 5.968, "c": 25.743, "beta": 101.4}, "sites": [["Ba", "4c", 0.0409, 0.0575, 0.1513], ["Ba", "4c", 0.0745, 0.4607, 0.649], ["Ba", "4c", 0.148, 0.9033, 0.4594], ["Ba", "4c", 0.1572, 0.6026, 0.954], ["Ba", "4c", 0.2214, 0.5, 0.2501], ["Bi", "2a", 0, 0.1009, 0], ["Bi", "2b", 0, 0.4258, 0.5], ["Bi", "4c", 0.0746, 0.9826, 0.3012], ["Bi", "4c", 0.1177, 0.5221, 0.8006], ["Bi", "4c", 0.1906, 0.5795, 0.1029], ["Bi", "4c", 0.2265, 0.9309, 0.6059], ["O", "4c", -0.0001, 0.7844, 0.2344], ["O", "4c", 0.0137, 0.2747, 0.2442], ["O", "4c", 0.0883, 1.0002, 0.6683], ["O", "4c", 0.0295, 0.5971, 0.1326], ["O", "4c", 0.1224, 0.8679, 0.0427], ["O", "4c", 0.0773, 0.7048, 0.551], ["O", "4c", 0.1483, 0.2106, 0.5679], ["O", "4c", 0.1074, 0.1165, 0.9423], ["O", "4c", 0.1608, 0.4023, 0.4544], ["O", "4c", 0.1262, 0.3662, 0.039], ["O", "4c", 0.2483, 0.7941, 0.8442], ["O", "4c", 0.1339, 0.6541, 0.3439], ["O", "4c", 0.2302, 0.5102, 0.7432]], "relaxed_in": "r²SCAN", "starting_structure": "a calculated one from the Materials Project"}, "ground_state": {"method": "r²SCAN", "program": "dft", "energy_above_hull_meV_per_atom": 57, "magnetic_order": "none"}, "notes_on_the_results": {"notes": ["The remaining notes are on the crystal's structure and ground state.", "The crystal's relaxation moved far from the starting structure.", "The ground state's band edges weren't searched for again with spin–orbit coupling, so its gap with that may be too wide.", "At its size, the gap in r²SCAN is typically 20 to 40% too narrow, by our tests, and can be under half the real one."]}, "run_times": {"this_property": ["r²SCAN single point with band energies, 6 runs (46 atoms, 36 k-points): from 37 s (bands at 28 k-points) to 7.2 min (bands at 320 k-points) on 16 vCPUs (AMD EPYC), summing to 23 min.", "BoltzTraP2, band interpolation and Boltzmann transport (46 atoms, 4 bands, 569 irreducible k-points): 12 s on 4 vCPUs (AMD EPYC).", "Together these used 6.1 vCPU-hours."]}}